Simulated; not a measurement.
{"formula": "FrCuCmS3", "space_group": "Cmcm", "property": "relaxed structure and formation energy", "method": {"name": "r²SCAN+rVV10", "program": "dft", "known_error": "On compounds of Pa to Cm in our tests, with or without rVV10, it missed over 50 measured formation enthalpies by 0.07 to 0.08 eV per atom and 147 volumes by 2.2% on average."}, "notes": ["DFT took every step of the relaxation. No distortion of lower symmetry was looked for, except any that an order of spins or orbitals brings, so the crystal may be unstable against one.", "The values with spin–orbit coupling rest on a further run, with no atom moved and the spins started along c. All the others leave it out. With Pa to Cm we haven't tested the coupling's effect on the formation energy against measurement, and it can differ much between functionals and between programs.", "The hull is built from a list of measured and predicted phases of these elements, in the same method. Most of those were relaxed by a learned potential and then loosely by DFT, which in a few left the potential's cell as it was.", "The density takes Cm's mass number as 247.", "The states at the Fermi level are averaged over about 0.1 eV.", "A label such as S1 counts that element's sites, in the structure's order.", "Our list of phases has no other structure of this formula, so none was compared.", "Nearly all the compounds of Cm and Fr from which the hull is built are copies of like elements' compounds, so a missing competing phase is likelier than usual.", "Francium and curium have no stable isotopes, so this crystal is radioactive."], "caution": "Some of these results are doubtful; see the notes after them.", "structure": {"cell": {"a": 3.998, "b": 15.282, "c": 10.603}, "sites": [["Fr", "4c", 0, 0.2644, 0.25], ["Cu", "4c", 0, 0.5427, 0.25], ["Cm", "4a", 0, 0, 0], ["S", "4c", 0, 0.9594, 0.25], ["S", "8f", 0, 0.384, 0.5619]], "relaxed_in": "r²SCAN+rVV10", "before_relaxation": {"source": "a guess, made by putting other elements into another crystal's structure, with its cell estimated from like compounds, by learned potentials and a fit to DFT's volumes", "space_group": "Cmcm", "cell": {"a": 4.087, "b": 15.463, "c": 10.771}, "sites": [["Fr", "4c", 0, 0.2594, 0.25], ["Cu", "4c", 0, 0.5344, 0.25], ["Cm", "4a", 0, 0, 0], ["S", "4c", 0, 0.9541, 0.25], ["S", "8f", 0, 0.3858, 0.5703]]}}, "values": {"formation_energy_eV_per_atom": -1.433, "energy_above_hull_meV_per_atom": 17, "band_gap_eV": 0.0, "states_at_fermi_level_per_eV_per_atom": 0.51, "unenhanced_sommerfeld_coefficient_mJ_per_K2_per_mol_of_atoms": 1.21, "density_g_per_cm3": 6.46, "volume_Å3_per_atom": 26.99, "magnetic_order": "ferrimagnetic", "kind_of_order_is_decided_in_this_method": false, "net_moment_μB_per_formula_unit": 6.0, "formation_energy_with_spin_orbit_eV_per_atom": -1.432, "band_gap_with_spin_orbit_eV": 0.0, "states_at_fermi_level_with_spin_orbit_per_eV_per_atom": 0.51, "dimensions_of_bonding": 3, "is_polar": false, "nearest_neighbours_Å": {"Cu–S": 2.29, "Cm–S": 2.72, "Fr–S": 3.59}, "neighbours": {"Fr": "8 S (2 at 3.59, 4 at 3.62 and 2 at 3.78 Å)", "Cu": "4 S (2 at 2.29 and 2 at 2.37 Å) [CuS₄ tetrahedron, angles 105 to 121°]", "Cm": "6 S (2 at 2.72 and 4 at 2.75 Å) [CmS₆ octahedron, angles 85 to 95°]", "S1": "2 Cu at 2.37 Å (115° apart), 2 Cm at 2.72 Å and 2 Fr at 3.59 Å", "S2": "1 Cu at 2.29 Å, 2 Cm at 2.75 Å and 3 Fr (2 at 3.62 and 1 at 3.78 Å)"}, "shortest_distances_of_other_pairs_Å": {"Cu–Cm": 3.38, "Fr–Cu": 3.93, "Fr–Fr": 4.0, "Cu–Cu": 4.0, "Cm–Cm": 4.0}, "lowest_mixture_of_other_formulas": [{"formula": "FrCmS2", "space_group": "P6_3/mmc", "share_of_atoms": 0.435, "formation_energy_eV_per_atom": -2.014, "structure_is_by_analogy": true}, {"formula": "FrCu3S3", "space_group": "Pm-3n", "share_of_atoms": 0.389, "formation_energy_eV_per_atom": -0.59, "structure_is_by_analogy": true}, {"formula": "Cm10S19", "space_group": "P4_2/n", "share_of_atoms": 0.168, "formation_energy_eV_per_atom": -2.013, "structure_is_by_analogy": true}, {"formula": "Fr2S5", "space_group": "P2_12_12_1", "share_of_atoms": 0.008, "formation_energy_eV_per_atom": -0.735, "structure_is_by_analogy": true}], "energy_above_that_mixture_meV_per_atom": 17}, "notes_on_the_results": {"notes": ["Through its 4 S, Cu shares edges with 4 Cm, and corners with 2 Cu (Cu–S–Cu 115°). Through its 6 S, Cm shares edges with 4 Cu and 2 Cm, and corners with 2 Cm (Cm–S–Cm 154°). That count leaves out Fr.", "The formation energy is relative to bcc Fr (a calculated form, as the solid has never been made), fcc Cu, antiferromagnetic distorted double hcp Cm and orthorhombic S₈.", "The relaxed crystal is itself among the listed phases, one built by analogy with a form of CsCeCuS₃.", "The magnetic order is undecided, since the lowest states are too close to rank with confidence.", "r²SCAN+rVV10 can choose the wrong magnetic order in a metal."]}, "run_times": {"relaxation_and_ground_state": ["r²SCAN+rVV10 single point (12 atoms, 48 k-points, spin-polarised): 2.5 min on 4 vCPUs (Intel Xeon).", "r²SCAN+rVV10 single point, 13 runs (spin-polarised): from 48 s (24 atoms, 72 k-points, light settings) to 3.4 min (24 atoms, 80 k-points, light settings) on 16 vCPUs (Intel Xeon), summing to 19 min.", "r²SCAN+rVV10 relaxation (12 atoms, 120 k-points, spin-polarised, 8 steps): 5.8 min on 16 vCPUs (Intel Xeon).", "r²SCAN+rVV10 single point with band energies, 2 runs (12 atoms, 324 k-points, spin-polarised): 87 s (bands at 8 k-points) and 2.9 min (bands at 160 k-points) on 16 vCPUs (Intel Xeon).", "r²SCAN+rVV10 single point with density of states (12 atoms, 81 k-points, 648-point k-mesh for the density of states, spin-polarised): 57 s on 16 vCPUs (Intel Xeon).", "r²SCAN+rVV10+SOC single point with density of states (12 atoms, 81 k-points, 648-point k-mesh for the density of states): 8.6 min on 16 vCPUs (Intel Xeon).", "Together these used 10 vCPU-hours."]}}